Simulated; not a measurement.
{"formula": "C12H8Br2CoN4", "space_group": "Pnnm", "property": "relaxed structure and formation energy", "method": {"name": "r²SCAN+rVV10", "program": "dft", "known_error": "On molecular and organic crystals with hydrogen in our tests, none with a Hubbard U, it put 14 formation energies 0.1 eV per atom below their measured enthalpies, and made volumes 5% too small, on average. Its competing phases and elements may have used any of our builds. Put on one zero, their energies agreed within 0.13 meV per atom in nine of ten, but about one magnetic run in fifty ended in another state."}, "notes": ["The hull is built from a list of measured and predicted phases of these elements, in the same method. Most of those were relaxed by a learned potential and then loosely by DFT, which in a few left the potential's cell as it was.", "In our tests the cohesive energies of 22 transition metals missed by 0.4 eV per atom on average, and a compound carries its elements' errors in proportion.", "The formation energy leaves out zero-point energy, which matters with so much hydrogen.", "An organic compound can lie far above the hull and still keep, since its bonds change only over high barriers.", "The groups are judged by their atoms' distances, and leave out bonds to metals.", "A label such as C1 counts that element's sites, in the structure's order.", "Our list of phases has no other structure of this formula, so none was compared.", "Without a U, the gap in r²SCAN+rVV10 of a compound with moments on an open d shell can be several times too narrow.", "r²SCAN+rVV10 can choose the wrong magnetic order, or give one to a crystal that really has none."], "caution": "Some of these results are doubtful; see the notes after them.", "values": {"formation_energy_eV_per_atom": 0.021, "energy_above_hull_meV_per_atom": 291, "cohesive_energy_eV_per_atom": 5.1, "band_gap_eV": 1.55, "gap_is_direct": true, "least_direct_gap_eV": 1.55, "density_g_per_cm3": 2.01, "volume_Å3_per_atom": 13.09, "magnetic_order": "ferromagnetic", "kind_of_order_is_decided_in_this_method": false, "net_moment_μB_per_formula_unit": 3.0, "covalent_groups_of_non_metals_per_formula_unit": {"C6H4N2": 2}, "dimensions_of_bonding": 1, "is_polar": false, "nearest_neighbours_Å": {"C–H": 1.08, "C–N": 1.16, "C–C": 1.38, "Co–N": 2.12, "Co–Br": 2.6}, "neighbours": {"Co": "2 N at 2.12 Å (180° apart) and 4 Br at 2.60 Å [CoN₂Br₄ octahedron]", "C1 and C3": "1 H at 1.08 Å, 1 N at 1.34 Å and 1 C at 1.38 Å (N–C–C 123°)", "C2 and C5": "1 H at 1.08 Å and 2 C at 1.38 to 1.40 Å (C–C–C 118 to 119°)", "C4": "3 C (2 at 1.40 and 1 at 1.42 Å)", "C6": "1 N at 1.16 Å and 1 C at 1.42 Å (N–C–C 177°)", "N1": "2 C at 1.34 Å (118° apart) and 1 Co at 2.12 Å", "N2": "1 C at 1.16 Å", "H1, H2, H3 and H4": "1 C at 1.08 Å", "Br": "2 Co at 2.60 Å (91° apart)"}, "shortest_distances_of_other_pairs_Å": {"Co–Co": 3.7}, "lowest_mixture_of_other_formulas": [{"formula": "NH4Br", "space_group": "P-43m", "share_of_atoms": 0.444, "formation_energy_eV_per_atom": -0.6, "structure_is_from": "the Materials Project"}, {"formula": "C", "share_of_atoms": 0.444}, {"formula": "N2", "space_group": "P4_2/mnm", "share_of_atoms": 0.074, "formation_energy_eV_per_atom": -0.047, "structure_is_from": "the Materials Project"}, {"formula": "Co", "share_of_atoms": 0.037}], "energy_above_that_mixture_meV_per_atom": 291}, "structure": {"cell": {"a": 7.183, "b": 26.596, "c": 3.701}, "sites": [["Co", "2a", 0, 0, 0], ["C", "4g", 0.0587, 0.1128, 0], ["C", "4g", 0.1478, 0.1589, 0], ["C", "4g", 0.3356, 0.0695, 0], ["C", "4g", 0.3421, 0.1592, 0], ["C", "4g", 0.4375, 0.1135, 0], ["C", "4g", 0.4445, 0.2051, 0], ["N", "4g", 0.1492, 0.0687, 0], ["N", "4g", 0.4663, 0.7587, 0], ["H", "4g", 0.0694, 0.1935, 0], ["H", "4g", 0.0916, 0.8894, 0], ["H", "4g", 0.4052, 0.0334, 0], ["H", "4g", 0.4122, 0.8882, 0], ["Br", "4g", 0.2784, 0.4665, 0]], "relaxed_in": "r²SCAN+rVV10", "before_relaxation": {"source": "a measured one from the Crystallography Open Database", "space_group": "Pnnm", "cell": {"a": 7.319, "b": 26.846, "c": 3.771}, "sites": [["Co", "2a", 0, 0, 0], ["C", "4g", 0.0556, 0.1163, 0], ["C", "4g", 0.1363, 0.1616, 0], ["C", "4g", 0.3332, 0.0725, 0], ["C", "4g", 0.3365, 0.1637, 0], ["C", "4g", 0.4281, 0.1185, 0], ["C", "4g", 0.4458, 0.2088, 0], ["N", "4g", 0.1412, 0.0724, 0], ["N", "4g", 0.4697, 0.7567, 0], ["H", "4g", 0.0539, 0.1909, 0], ["H", "4g", 0.0596, 0.8838, 0], ["H", "4g", 0.4015, 0.0419, 0], ["H", "4g", 0.4494, 0.8817, 0], ["Br", "4g", 0.2859, 0.4659, 0]]}}, "measured": ["Measured at 298 K: a = 7.319 Å, b = 26.846 Å and c = 3.771 Å (Zhao et al., CrystEngComm, 2017; COD 7227896). The relaxed volume is 4.6% smaller. In the measured cell, the relaxed fractional coordinates put every atom but H within 0.16 Å of its measured place, and every H within 0.33 Å. A measured place of H is often rough, above all where it was found with X-rays, which hardly see H and put it too near the atom that it is bonded to. One C atom's nearest N in the measured crystal lies at 1.11 Å, and in the relaxed one those two lie 1.16 Å apart. Either the calculation or the measurement may be at fault, since published coordinates are often much less sure than the cell."], "notes_on_the_results": {"notes": ["DFT reaches this structure both by itself and after a learned potential has taken the relaxation's first steps. No distortion of lower symmetry was looked for, except any that an order of spins or orbitals brings, so the crystal may be unstable against one.", "Through its 2 N and 4 Br, Co shares edges with 2 Co. That count leaves out C.", "The strongest bonds, judged by their lengths, form chains, and the shortest contact between those is H–H at 2.24 Å. Between atoms other than H it is C–N at 3.34 Å.", "The formation energy is relative to ferromagnetic fcc Co (lower in r²SCAN+rVV10 than its usual form), graphite, N₂ molecules, H₂ molecules and solid Br₂.", "The magnetic order is undecided, since the lowest states are too close to rank with confidence.", "The band gap is direct, at the zone-boundary point k = (0, 0.5, 0.5). Both edges of the gap belong to the minority spin. The valence bands are as high at the zone-boundary point k = (0, 0, 0.5), to within 0.01 eV. Here k is in the reciprocal axes of the conventional cell."]}, "run_times": {"relaxation_and_ground_state": ["The learned potential PET-OMat, first guess at the structure, which DFT may not use (54 atoms): 16 s on 4 vCPUs (AMD EPYC).", "r²SCAN+rVV10 single point, 12 runs: from 13 s (54 atoms, 18 k-points, light settings) to 59 s (54 atoms, 18 k-points, spin-polarised) on 16 vCPUs (Intel Xeon), summing to 6.2 min.", "r²SCAN+rVV10 relaxation, 6 runs (spin-polarised): from 45 s (54 atoms, 18 k-points, 8 steps) to 3.2 min (108 atoms, 50 k-points, 2 steps) on 16 vCPUs (Intel Xeon), summing to 10 min.", "r²SCAN+rVV10 single point with band energies, 2 runs (54 atoms, 100 k-points, spin-polarised): 97 s (bands at 48 k-points) and 2.0 min (bands at 28 k-points) on 16 vCPUs (Intel Xeon).", "Together these used 5.3 vCPU-hours."]}}